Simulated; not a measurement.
{"formula": "C12H18F4O6", "space_group": "P2_12_12", "property": "spin–orbit splittings at the band edges", "method": {"name": "r²SCAN with spin–orbit coupling", "program": "dft", "known_error": "In our tests on 11 semiconductors with no atom heavier than tellurium, r²SCAN's split-off energies were typically 5% under the measured ones (in Carrier and Wei, arXiv:cond-mat/0403409), while its gaps are usually too narrow, and its spin splittings have had only one test against measurement (Sakano et al., arXiv:1205.3005)."}, "notes": ["The bands, and so the gap, were made self-consistent with spin–orbit coupling, with no atom moved.", "Coordinates of k are in the reciprocal axes of the conventional cell.", "The remaining notes are on the crystal's structure and ground state.", "In a crystal of molecules, the gap in r²SCAN+rVV10 was typically 35 to 45% narrower than by G₀W₀ in our tests."], "structure": {"cell": {"a": 5.083, "b": 18.275, "c": 7.603}, "sites": [["C", "4c", 0.0873, 0.1748, 0.3496], ["C", "4c", 0.0732, 0.3954, 0.0923], ["C", "4c", 0.0992, 0.0933, 0.3924], ["C", "4c", 0.1262, 0.4775, 0.0895], ["C", "4c", 0.0963, 0.8139, 0.1939], ["C", "4c", 0.1819, 0.8491, 0.8991], ["H", "4c", 0.0442, 0.6185, 0.2081], ["H", "4c", 0.0445, 0.621, 0.9785], ["H", "4c", 0.1429, 0.2344, 0.5582], ["H", "4c", 0.0481, 0.8667, 0.7956], ["H", "4c", 0.1812, 0.0598, 0.2869], ["H", "4c", 0.2859, 0.1918, 0.31], ["H", "4c", 0.2453, 0.4916, 0.974], ["H", "4c", 0.2443, 0.4922, 0.2048], ["H", "4c", 0.2733, 0.2914, 0.1184], ["O", "4c", 0.0063, 0.7854, 0.4927], ["O", "4c", 0.0263, 0.8558, 0.0601], ["O", "4c", 0.2194, 0.2718, 0.8038], ["F", "4c", 0.1496, 0.9314, 0.4294], ["F", "4c", 0.2456, 0.0833, 0.54]], "relaxed_in": "r²SCAN+rVV10", "starting_structure": "a measured one from the Crystallography Open Database"}, "values": {"r²SCAN_gap_without_the_coupling_eV": 5.68, "r²SCAN_gap_with_the_coupling_eV": 5.68, "valence_top_at": "near k = (0.25, 0, 0)", "conduction_bottom_at": "near k = (0.42, 0, 0)", "valence_spin_splitting_meV": 1, "conduction_spin_splitting_meV": 0}, "ground_state": {"method": "r²SCAN+rVV10", "program": "dft", "energy_above_hull_meV_per_atom": 231, "magnetic_order": "none"}, "notes_on_the_results": {"notes": ["Without the coupling, neither edge is a threefold level that lies clear of the other bands, so no split-off energy is given.", "Spins at the valence edge: the band's two branches lie within 1 meV of each other. The edge is a valley away from the k-points at which time reversal makes them meet, so it has no linear coefficient.", "Spins at the conduction edge: the band's two branches lie within 1 meV of each other. The edge lies 0.103 Å⁻¹ from the zone-boundary point k = (0.5, 0, 0), where time reversal makes them meet, and 14 meV lower than the band there. That is more than the splitting, so the edge has been moved by something else, and no linear coefficient describes it.", "The remaining notes are on the crystal's structure and ground state.", "Its volume ends 6% smaller than in the measured structure from which it began. The calculation leaves out thermal and zero-point expansion."]}, "run_times": {"this_property": ["r²SCAN single point, 2 runs (80 atoms): 26 s (18 k-points) and 1.8 min (64 k-points) on 16 vCPUs (Intel Xeon).", "r²SCAN single point with band energies, 3 runs (80 atoms, 18 k-points): from 44 s (bands at 34 k-points) to 64 s (bands at 35 k-points) on 16 vCPUs (Intel Xeon), summing to 2.8 min.", "r²SCAN+SOC single point with band energies (80 atoms, 18 k-points, with a search for the band edges over many further k-points): 7.8 min on 16 vCPUs (Intel Xeon).", "Together these used 3.4 vCPU-hours."]}}